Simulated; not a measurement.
{"guest": "Co", "face": "Ru(0001)", "about": "Co in place of Ru, from the face inwards. That bears on whether it gathers at the face of a growing film of Ru, or is buried in it. The face was cut from the crystal with a = 2.71, c = 4.28 Å.", "method": "Plane-wave PAW DFT in VASP 6.6.1, with its usual datasets at 450 eV. rev-vdW-DF2 made the structures, from the proposals of the learned potential PET-MAD. RPBE, BEEF-vdW and r²SCAN+rVV10 are single points on those, with all lengths scaled to each one's own lattice. The face is an ideal one, in a small cell with no other defect, and energies are electronic unless they say otherwise. The slab is Ru54, 10.6 Å thick with its lowest 18 atoms held, in a cell of 0.57 nm² by 24.2 Å. Its k-mesh is 3×3 for structures and 4×4 shifted for energies, which are extrapolated from a Gaussian smearing of 0.2 eV, and have a dipole correction. The guest's runs have spin, starting with a moment on the guest or from another method's orbitals, and rev-vdW-DF2's nonlocal term has its form for spin. Against rev-vdW-DF2's, lengths are +0.9% in RPBE, +0.8% in BEEF-vdW, -0.3% in r²SCAN+rVV10. The guest is counted from ferromagnetic solid Co, and the atom that it replaces from solid Ru.", "search": "One Ru atom was replaced in each of 3 of its planes. At each site, PET-MAD relaxed 32 starts up to 1.5 Å off the site, and DFT the lowest one or two that stayed within 2.4 Å of it and left the other atoms on theirs. Any structure in which whole planes of the film had slid was set aside, even if lower, since these values are for the unfaulted film. The guest may be lower between the atoms, on top of the face, or where a neighbour has filled the site, none of which is sought here, and nor is any barrier.", "known_errors": ["Our check against measurements, mostly quoted ones, had only lone atoms in pure metals, with no halogen and only two on a lattice site. It added the interstitials' zero-point energies. For the deepest H's energy against the enthalpy of solution in the bulk, in 14 cases (H), rev-vdW-DF2 was off by a mean 0.11 eV (24% of their mean size), and by 21% in the changes between them, which met our mark. The first figure is 42% in RPBE, 52% in BEEF-vdW and 23% in r²SCAN+rVV10. For the face's state against the deepest, beside the enthalpy of segregation, in 15 cases (C, S, Si and H), rev-vdW-DF2 was off by a mean 0.29 eV (23% of their mean size), and by 56% in the changes between them, which missed our mark. The first figure is 25% in RPBE, 25% in BEEF-vdW and 30% in r²SCAN+rVV10. Those on a lattice site were off by 0.70 eV (50%) and 0.75 eV (79%), against measurements that we had marked beforehand as weak.", "In random samples, the differences between a case's states and tops moved by a mean 0.01 eV (1% of their mean size) and at most 0.10 eV, in 174 cases, with two more k-points each way in rev-vdW-DF2. Lone atoms' formation energies then moved by a mean 0.01 eV (1% of their mean size) and at most 0.14 eV, in 171 cases. The Bader charges' grid wasn't tested.", "Our DFT code, a second code with its own datasets, differed on the energies between states and tops by a mean 0.02 eV (1% of their mean size) and at most 0.14 eV, in 122 cases, and in r²SCAN+rVV10 by a mean 0.02 eV (1% of their mean size) and at most 0.15 eV, in 122 cases. It didn't repeat the formation energies.", "On lattice sites, a larger slab moved those differences in rev-vdW-DF2 by a mean 0.11 eV (13% of their mean size) and at most 0.53 eV, in 18 cases, and the formation energies by a mean 0.09 eV (5% of their mean size) and at most 0.59 eV, in 20 cases.", "Between the atoms, a larger slab moved those differences in rev-vdW-DF2 by a mean 0.08 eV (4% of their mean size) and at most 0.37 eV, in 9 cases, and the formation energies by a mean 0.05 eV (4% of their mean size) and at most 0.20 eV, in 9 cases.", "With three times the starts, on the same potential, 1 of 119 states and 1 of 15 tops were new or over 0.05 eV lower."], "sites": [{"site_under_the_outermost_atoms_Å": 0.0, "the_guest_lies": "in the site", "formation_energy_eV": {"rev-vdW-DF2": 0.17, "RPBE": 0.14, "BEEF-vdW": 0.16, "r²SCAN+rVV10": 0.19, "range": "0.05 eV, 30% of their mean size", "signs": "agree"}, "energy_over_that_at_4.2_Å_eV": {"rev-vdW-DF2": -0.2, "RPBE": -0.21, "BEEF-vdW": -0.23, "r²SCAN+rVV10": -0.36, "range": "0.16 eV, 64% of their mean size", "signs": "agree"}, "in_rev-vdW-DF2": {"move_off_the_site_Å": 0.06, "height_over_the_clean_face's_outermost_atoms_Å": -0.06, "nearest_neighbours_Å": {"Ru": [2.53, 2.53, 2.53, 2.71, 2.71, 2.71, 2.71, 2.71, 2.71]}, "bader_charge_e": 0.09, "largest_move_of_a_film_atom_Å": 0.02, "change_of_the_cell's_moment_μB": 1.6, "it_and_its_neighbours_Å": "Co 0.00 0.00 -0.06; Ru 1.34 0.77 -2.06; Ru 0.00 -1.55 -2.06; Ru -1.34 0.78 -2.06; Ru -2.71 0.01 -0.01; Ru 1.36 2.34 -0.01; Ru 2.71 0.01 -0.01; Ru -1.36 2.34 -0.01; Ru 1.35 -2.35 -0.01; Ru -1.35 -2.35 -0.01"}}, {"site_under_the_outermost_atoms_Å": 2.1, "the_guest_lies": "in the site", "formation_energy_eV": {"rev-vdW-DF2": 0.41, "RPBE": 0.39, "BEEF-vdW": 0.41, "r²SCAN+rVV10": 0.5, "range": "0.11 eV, 26% of their mean size", "signs": "agree"}, "energy_over_that_at_4.2_Å_eV": {"rev-vdW-DF2": 0.05, "RPBE": 0.04, "BEEF-vdW": 0.03, "r²SCAN+rVV10": -0.05, "range": "0.10 eV, of values near zero", "signs": "differ"}, "in_rev-vdW-DF2": {"move_off_the_site_Å": 0.01, "height_over_the_clean_face's_outermost_atoms_Å": -2.07, "nearest_neighbours_Å": {"Ru": [2.55, 2.55, 2.55, 2.62, 2.63, 2.63, 2.71, 2.71, 2.71, 2.71, 2.71, 2.71]}, "bader_charge_e": 0.12, "largest_move_of_a_film_atom_Å": 0.05, "change_of_the_cell's_moment_μB": 0.9, "it_and_its_neighbours_Å": "Co 0.00 0.00 -2.07; Ru 0.00 1.54 -0.04; Ru -1.34 -0.77 -0.04; Ru 1.34 -0.77 -0.04; Ru 1.34 -0.77 -4.19; Ru -1.34 -0.77 -4.19; Ru 0.00 1.55 -4.19; Ru -2.71 0.00 -2.07; Ru -1.36 2.34 -2.07; Ru 1.36 2.34 -2.07; Ru 2.71 0.00 -2.07; Ru 1.35 -2.35 -2.07; Ru -1.35 -2.35 -2.07"}}, {"site_under_the_outermost_atoms_Å": 4.2, "the_guest_lies": "in the site", "formation_energy_eV": {"rev-vdW-DF2": 0.36, "RPBE": 0.35, "BEEF-vdW": 0.38, "r²SCAN+rVV10": 0.55, "range": "0.20 eV, 49% of their mean size", "signs": "agree"}, "in_rev-vdW-DF2": {"move_off_the_site_Å": 0.02, "height_over_the_clean_face's_outermost_atoms_Å": -4.21, "nearest_neighbours_Å": {"Ru": [2.62, 2.62, 2.62, 2.64, 2.64, 2.64, 2.71, 2.71, 2.71, 2.71, 2.71, 2.71]}, "bader_charge_e": 0.07, "largest_move_of_a_film_atom_Å": 0.04, "change_of_the_cell's_moment_μB": 0.1, "it_and_its_neighbours_Å": "Co 0.00 0.00 -4.21; Ru -1.34 0.77 -2.09; Ru 1.34 0.77 -2.09; Ru 0.00 -1.54 -2.09; Ru -1.34 0.77 -6.35; Ru 1.34 0.77 -6.35; Ru 0.00 -1.55 -6.35; Ru 1.36 -2.34 -4.21; Ru 2.71 0.00 -4.21; Ru 1.35 2.35 -4.21; Ru -1.36 -2.34 -4.21; Ru -2.71 0.00 -4.21; Ru -1.35 2.35 -4.21"}}], "doubts": ["Some of these results are doubtful; see the notes after them."], "notes_on_the_results": {"doubts": ["The state at 2.1 Å has a moment in r²SCAN+rVV10 that differs from rev-vdW-DF2's by over 0.8 μB, so that method's structure may differ too.", "The state at 4.2 Å has a moment in r²SCAN+rVV10 that differs from rev-vdW-DF2's by over 0.8 μB, so that method's structure may differ too.", "The state at 4.2 Å has almost no net moment in rev-vdW-DF2, and a second start, from scratch, found no lower state."]}, "run_times": ["a search with the learned potential PET-MAD, 4 runs (54 atoms): 27 to 44 s each on 16 vCPUs (AMD EPYC, Intel Xeon).", "rev-vdW-DF2 single point on a slab in our DFT code, 4 runs (54 atoms): 222 to 1,241 s each on 16 vCPUs (Intel Xeon).", "r²SCAN+rVV10 single point on a slab in our DFT code, 4 runs (54 atoms): 386 to 917 s each on 16 vCPUs (Intel Xeon)."]}